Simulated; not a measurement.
{"formula": "MgTiO3", "space_group": "I4/mcm", "property": "refractive index and optical absorption", "method": {"name": "r²SCAN by independent particles, moved to HSE06's gap, without excitons, local fields, phonons or spin–orbit coupling", "program": "dft", "known_error": "In our tests on 54 crystals with direct gaps over 1.2 eV, it missed the refractive index measured below the gap by 3% on average, while Abbe numbers were about a quarter too high, and absorption near the edge was often only half the measured."}, "notes": ["The onsets share the error of HSE06's gap. In our tests on 25 oxides of early transition metals to which it gave 2 to 4 eV, HSE06 missed the measured gap, mostly an edge of absorption, by 0.4 eV on average, and was usually too wide.", "The remaining notes are on the crystal's structure and ground state.", "The gap in r²SCAN is typically 20 to 30% too narrow, by our tests."], "caution": "The crystal's structure or ground state is in some doubt; see the notes after the results.", "values": {"refractive_index_at_long_wavelengths": 2.22, "electronic_permittivity": 4.94, "refractive_index_at_589_nm": 2.31, "refractive_index_at_589_nm_by_polarisation": {"across c": 2.31, "along c": 2.3}, "birefringence_at_long_wavelengths": 0.003, "birefringence_at_589_nm": 0.01, "abbe_number": 19, "onset_of_direct_absorption_at_1_per_μm_eV": 4.02, "onset_above_band_gap_eV": 0.27, "onset_of_direct_absorption_at_10_per_μm_eV": 4.07, "direct_absorption_at_589_nm_per_μm": 0, "efficiency_of_an_ideal_solar_cell_0.5_μm_thick_by_direct_absorption_percent": 0.0}, "measured": ["Measured on MgTiO3 (geikielite (hexagonal), R-3): refractive index 2.19 (mean index).", "Measured on MgTiO3 (geikielite, R-3): refractive index 2.31 (single crystal, in the basal plane, natural mineral).", "Measured on MgTiO3 (geikielite, R-3): refractive index 1.95 (at 589 nm, along c).", "Measured on MgTiO3 (geikielite, R-3): refractive index 2.31 (at 589 nm, in the basal plane)."], "structure": {"cell": {"a": 5.263, "c": 7.495}, "sites": [["Mg", "4b", 0, 0.5, 0.25], ["Ti", "4c", 0, 0, 0], ["O", "4a", 0, 0, 0.25], ["O", "8h", 0.1677, 0.6677, 0]], "relaxed_in": "r²SCAN", "starting_structure": "a guess, made by putting other elements into another crystal's structure, and relaxing or resizing it with learned potentials"}, "ground_state": {"method": "r²SCAN", "program": "dft", "energy_above_hull_meV_per_atom": 271, "magnetic_order": "none"}, "notes_on_the_results": {"notes": ["Every transition is moved up by 1.13 eV, which makes the least direct gap 3.85 eV, as in HSE06. The band gap in HSE06 is 3.75 eV, and without phonons nothing is absorbed between the two.", "The transition across r²SCAN's least direct gap, at Γ, is weak: its Kane energy 2|p|²/m is 0.03 eV, as a mean over polarisations (0.00 across c and 0.08 along c). Several states lie at each end, and the Kane energy is summed over those at one end. The first transition at that point whose mean Kane energy is 1 eV or more lies 0.19 eV higher.", "Some polarisation reaches 1 per μm at 4.02 eV, and at 4.18 eV all of them do, a spread of 0.16 eV. By axis, it is first reached at 4.02 eV across c and 4.18 eV along c.", "Up to 11 eV, the mean ε₂, smoothed by 0.1 eV, has peaks of 7.5 at 5.9 eV and 5.0 at 8.3 eV.", "The remaining notes are on the crystal's structure and ground state.", "The crystal lies 271 meV per atom above another structure of this formula, a measured one (COD 9003758) in space group R-3."]}, "run_times": {"this_property": ["HSE06 single point with band energies (10 atoms, 5×5×5 k-mesh, bands at 3 k-points): 15 s on 16 vCPUs (AMD EPYC).", "r²SCAN single point with independent-particle optics, 2 runs (10 atoms, 200 k-points): 9 s (1 k-point for the optics, 25 empty bands) and 2.0 min (36 empty bands, k·p interpolation between the k-points) on 4 vCPUs (AMD EPYC).", "Together these used 12 vCPU-minutes."]}}